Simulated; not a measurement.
{"formula": "Cs2PtSe2", "space_group": "Immm", "property": "electric field gradients and quadrupole couplings", "method": {"name": "r²SCAN+rVV10", "program": "dft", "known_error": "In our tests on 74 crystals, 83 quadrupole couplings of various elements lay typically 10% from the measured ones, and within 25% four times in five, though small ones can be far off."}, "notes": ["The gradients are for atoms at rest. Vzz is the tensor's principal value of largest size. A coupling is the size of eQVzz/h, for the isotope's tabulated quadrupole moment Q (Stone, IAEA, INDC(NDS)-0833, 2021).", "Spin–orbit coupling is left out, which can move the gradients at and beside Pt. In our tests it moved some heavy elements' by next to nothing, and Bi's in Bi₂Se₃ by over half.", "The remaining notes are on the crystal's structure and ground state.", "The gap in r²SCAN+rVV10 is typically 20 to 30% too narrow, by our tests."], "caution": "Some of these results are doubtful; see the notes after them.", "structure": {"cell": {"a": 3.823, "b": 7.754, "c": 10.629}, "sites": [["Cs", "4i", 0, 0, 0.3043], ["Pt", "2b", 0, 0.5, 0.5], ["Se", "4g", 0, 0.2074, 0]], "relaxed_in": "r²SCAN+rVV10", "starting_structure": "a calculated one, made by putting other elements into a structure from the Materials Project or the Crystallography Open Database and relaxing it with the learned potential PET-OMat"}, "values": {"sites": {"Cs": {"Vzz_1e21_V_per_m2": 8.12, "asymmetry": 0.94, "Vzz_axis": "along a (towards a neighbouring Cs)", "isotope": "133Cs", "quadrupole_coupling_size_MHz": 0.673, "highest_NQR_line_MHz": 0.131}, "Pt": {"Vzz_1e21_V_per_m2": null}, "Se": {"Vzz_1e21_V_per_m2": -24.3, "asymmetry": 0.45}}}, "ground_state": {"method": "r²SCAN+rVV10", "program": "dft", "energy_above_hull_meV_per_atom": 0, "magnetic_order": "none"}, "notes_on_the_results": {"notes": ["In 10²¹ V/m², Vzz comes out as −7.2 (asymmetry 0.57) at Pt. That isn't given as a value, since it's what is left of large parts that cancel, on which our codes have disagreed.", "Where the asymmetry is near 1, Vzz's sign and axis say little.", "The remaining notes are on the crystal's structure and ground state.", "Learned potentials relaxed some other structures of this formula and put them higher, and DFT didn't calculate them, so one may still be lower."]}, "run_times": {"this_property": ["r²SCAN+rVV10 single point with electric field gradients (5 atoms, 288 k-points): 16 s on 4 vCPUs (Intel Xeon)."]}}